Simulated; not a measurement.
{"subject": "A step of wet etching: the Si–C bond of Si(OH)₃–CH₂SiH₃, attacked in water by OH⁻ with N(CH₃)₄⁺, with 3 further water molecules", "context": "The cluster is a free molecule that stands for one site of SiC or SiCO, with no lattice to hold it. The etchant is met in concentrated TMAH. Clusters and etchants are crossed systematically, so this needn't be a workable etch, and one step's rate isn't a film's etch rate.", "cluster_smiles": "O[Si:1](O)(O)[CH2:2][SiH3]", "etchant_smiles": "[OH-:3].C[N+](C)(C)C", "numbered_atoms": "1 is the centre, 2 leaves it, and 3 or an atom like it attacks. Protons on N, O, S and halogens are free to move, so the names are of the starting forms.", "total_charge": 0, "method": {"search": "A learned potential (OrbMol-v2), with a correction for the solvent that we fitted to DFT, searched at random for the complexes, intermediates and saddles, with protons passing directly or by way of the other molecules. It kept only paths on which the named etchant breaks the named bond, though a water may bind the centre too, and which leave the cluster's other bonds whole. So an attack by another of the molecules, on another bond or on a capping group may be faster. Most of that search ran on a quicker network that we taught to copy the potential, which then refined the lowest. All structures are closed shells, so no path by way of radicals, or of the solid's own electrons and holes, was searched.", "structures_and_vibrations": "B3LYP-D4 in PySCF, in a C-PCM continuum of water with SMD's radii (but at least 2 Å for metals), then converged the lowest candidates, followed each saddle downhill to both its ends by relaxations in short steps, and gave the vibrations, by differences of its forces. Its basis is def2-SVP on H to F, and def2-TZVP on heavier atoms without the main groups' f functions, with diffuse functions on N, chalcogens and halogens. Every structure, vibration and energy here is from DFT or beyond. ", "energies": "Final energies are single points by PySCF, in the def2-TZVPD basis with density fitting, in SMD's continuum of water at 25 °C, with SMD18's radii for Br and I and at least 2 Å for each metal. Elements past Kr have def2's scalar-relativistic core potentials, and there is no other relativity, no spin–orbit coupling and no counterpoise correction. The second continuum is C-PCM, with 1.2 times the van der Waals radii (1.32 Å for H, and at least 2.4 Å for metals) and no surface tensions. The values in a vacuum are on the same structures. There most ions with two or more negative charges don't bind their last electrons, which only the basis holds in. CCSD(T) is a composite estimate of its basis limit in a vacuum, with ωB97M-V's solvation energy added: Hartree–Fock in quadruple zeta, MP2's correlation extrapolated from triple and quadruple zeta (both by PySCF), and Psi4's DLPNO-CCSD(T) less its local MP2 in triple zeta, with its normal cut-offs, but for a tight one on pairs and looser ones on triples. The bases are jun-cc-pV(n+d)Z for H, B to F and Al to Cl, cc-pwCVnZ for the d block, and aug-cc-pwCVnZ less its highest diffuse shell for the heavier p block, with core potentials from Cu on. The d block's outer cores and the heavier p block's d shells are correlated, and other cores are frozen. On 14 small reactions of ours, the local approximation was 0.014 eV (0.6% of their mean size) from canonical CCSD(T) on average, and at most 0.04 eV (3%), and bound every complex a little too weakly.", "charges_and_bond_orders": "Charges, Wiberg's bond orders (both in intrinsic atomic orbitals) and frontier levels are ωB97M-V's in SMD. Atoms are numbered by their lines in that point's own structure, and angles are in degrees.", "free_energies": "A free energy adds to each method's energy the zero-point and thermal terms of a rigid rotor and harmonic oscillator, with Grimme's free-rotor entropy for soft modes, at 1 mol/L. Each state is the lowest arrangement that was found for it, with no symmetry number or entropy of conformers, so values are for one bond. Changes of conformer and of hydrogen bonds, the moves of protons away from an intermediate's centre or within the reactants' and products' complexes, and a metal's uptake of water are all taken to be fast.", "barriers_and_rates": "The barrier is the largest rise in free energy along the path, from the separate reactants, their complex, or any intermediate that is reached before that rise's top. B3LYP-D4, with estimated thermal terms, judges which minima off the path are so reached. But where such a minimum seemed deep enough to raise the barrier, and its way in lay within about 30 kJ/mol of that top, ωB97M-V at 25 °C settles it for all methods. Every method's barrier is along the path that is lowest by ωB97M-V, which needn't be its own lowest. Rates are Eyring's, with no tunnelling or recrossing. The continuum is that of pure water at 25 °C at every temperature, which is a rough stand-in for a hot or concentrated bath, and its own entropy is counted in the energy. Bringing molecules together costs a gas's entropy here, so a barrier from the separate reactants probably grows too fast with temperature, by roughly 15 kJ/mol in 100 K, and these rates give no reliable activation energy."}, "known_errors": "These calculations missed their check against measurements, in every method. On 31 measured rates of molecules in water, ωB97M-V's barriers are 13 kJ/mol (17%) off on average, which is over a hundredfold in rate. It orders 49 of 53 clearly different pairs of molecules' rates rightly, but its differences are about as far off as the measured ones are large. Against 19 etch rates of Si, Ge and their compounds, each taken as one site's barrier, it's 27 kJ/mol (30%) off, and orders only 16 of 21 clear pairs rightly, so it doesn't predict selectivities. Its 22 activation energies are 30 kJ/mol (51%) too low on average. No molecule tested an oxidation, fluoride's attack on Si, or any bond of Si or Ge but Si–O, and nothing tested HfO₂, ZrO₂, a low-k film or any III–V compound but AlN. Water's own path also runs in such a bath, so a barrier above water's doesn't mean that this etchant slows the step. In our own tests, three new searches in place of the one, with an earlier and less thorough way of following them up, moved 102 barriers by 4 kJ/mol (6%) on average, 13 of them by over 10, and by at most 26. Converging and vibrating the structures again in a triple-zeta basis on every atom moved 21 smaller cases' barriers by 1.2 kJ/mol (1.4%) on average, and by at most 4. The forces leave out the grid's response. Adding it, on a finer grid, moved 34 structures' free energies by 0.3 kJ/mol on average (0.4% of a typical barrier), and by at most 3.", "separate_reactants": {"about": "The zero of every level is the cluster alone at 1 mol/L, and the etchant together with its waters at 1 mol/L, each in the continuum. That leaves out the coming together of C₄H₁₂N⁺ and OH⁻ from a dilute bath, whose free energy is +6 kJ/mol by ωB97M-V at 1 mol/L, from three waters round each.", "cluster": {"centre": "Si2", "centre's_charge": 1.86, "centre's_neighbours": [{"atoms": "Si2–C5", "group": "CH₂(Si), which leaves", "length_ang": 1.842, "bond_order": 0.78, "charge": -1.14}, {"atoms": "Si2–O1", "group": "OH", "length_ang": 1.65, "bond_order": 0.75, "charge": -0.92, "hydrogen_bonds_accepted": 0, "angle_from_the_leaving_atom": 107}, {"atoms": "Si2–O3", "group": "OH", "length_ang": 1.645, "bond_order": 0.75, "charge": -0.92, "hydrogen_bonds_accepted": 0, "angle_from_the_leaving_atom": 108}, {"atoms": "Si2–O4", "group": "OH", "length_ang": 1.652, "bond_order": 0.75, "charge": -0.91, "hydrogen_bonds_accepted": 0, "angle_from_the_leaving_atom": 115}], "highest_filled_eV": -10.857, "lowest_empty_eV": 0.716}, "etchant_with_its_waters": {"molecules": "C₄H₁₂N⁺ + OH⁻ + 3 H₂O", "highest_filled_eV": -9.823}}, "mechanism": "associative: the centre takes a new group, and the bond breaks afterwards", "lowest_path_found": [{"point": "the reactants' complex", "molecules": "Si₂CH₇O₃⁻ + C₄H₁₂N⁺ + 4 H₂O", "free_energy_at_25_C_kJ_per_mol": {"ωB97M-V": -15.2, "PBE0-D3(BJ)": -17.9, "r²SCAN-D4": -21.1, "LC-ωPBE-D3(BJ)": -10.7, "ωB97M-V in C-PCM": -21.3}, "energy_without_thermal_terms_by_ωB97M-V_kJ_per_mol": -87.0, "centre": "Si2", "centre's_charge": 1.78, "centre's_neighbours": [{"atoms": "Si2–C5", "group": "CH₂(Si), which leaves", "length_ang": 1.876, "bond_order": 0.72, "charge": -1.14}, {"atoms": "Si2–O1", "group": "OH", "length_ang": 1.662, "bond_order": 0.73, "charge": -0.95, "hydrogen_bonds_accepted": 0, "angle_from_the_leaving_atom": 106}, {"atoms": "Si2–O3", "group": "OH", "length_ang": 1.67, "bond_order": 0.7, "charge": -0.95, "hydrogen_bonds_accepted": 0, "angle_from_the_leaving_atom": 108}, {"atoms": "Si2–O4", "group": "O", "length_ang": 1.599, "bond_order": 0.93, "charge": -1.07, "hydrogen_bonds_accepted": 2, "angle_from_the_leaving_atom": 113}], "imaginary_modes_counted_as_real_per_cm": ["10i"]}, {"point": "saddle 1", "what": "Between the two ends of its descents, Si2–O7 forms.", "unstable_mode_per_cm": "188i", "that_mode_mostly_changes": ["Si2–O7"], "free_energy_at_25_C_kJ_per_mol": {"ωB97M-V": 44.8, "PBE0-D3(BJ)": 49.8, "r²SCAN-D4": 43.3, "LC-ωPBE-D3(BJ)": 53.4, "ωB97M-V in C-PCM": 32.1}, "energy_without_thermal_terms_by_ωB97M-V_kJ_per_mol": -28.5, "centre": "Si2", "centre's_charge": 1.78, "centre's_neighbours": [{"atoms": "Si2–C5", "group": "CH₂(Si), which leaves", "length_ang": 1.873, "bond_order": 0.75, "charge": -1.12}, {"atoms": "Si2–O1", "group": "OH", "length_ang": 1.665, "bond_order": 0.73, "charge": -0.91, "hydrogen_bonds_accepted": 0, "angle_from_the_leaving_atom": 118}, {"atoms": "Si2–O3", "group": "OH", "length_ang": 1.702, "bond_order": 0.64, "charge": -0.95, "hydrogen_bonds_accepted": 0, "angle_from_the_leaving_atom": 103}, {"atoms": "Si2–O4", "group": "OH", "length_ang": 1.662, "bond_order": 0.73, "charge": -0.92, "hydrogen_bonds_accepted": 0, "angle_from_the_leaving_atom": 116}, {"atoms": "Si2–O7", "group": "OH", "length_ang": 2.352, "bond_order": 0.22, "charge": -0.91, "hydrogen_bonds_accepted": 2, "angle_from_the_leaving_atom": 85}]}, {"point": "intermediate 1", "what": "an adduct", "molecules": "Si₂CH₉O₄⁻ + C₄H₁₂N⁺ + 3 H₂O", "free_energy_at_25_C_kJ_per_mol": {"ωB97M-V": 18.4, "PBE0-D3(BJ)": 27.3, "r²SCAN-D4": 22.0, "LC-ωPBE-D3(BJ)": 24.9, "ωB97M-V in C-PCM": 11.0}, "energy_without_thermal_terms_by_ωB97M-V_kJ_per_mol": -59.1, "centre": "Si2", "centre's_charge": 1.76, "centre's_neighbours": [{"atoms": "Si2–C5", "group": "CH₂(Si), which leaves", "length_ang": 1.895, "bond_order": 0.72, "charge": -1.11}, {"atoms": "Si2–O1", "group": "OH", "length_ang": 1.705, "bond_order": 0.68, "charge": -0.93, "hydrogen_bonds_accepted": 0, "angle_from_the_leaving_atom": 120}, {"atoms": "Si2–O3", "group": "OH", "length_ang": 1.829, "bond_order": 0.51, "charge": -0.91, "hydrogen_bonds_accepted": 1, "angle_from_the_leaving_atom": 93}, {"atoms": "Si2–O4", "group": "OH", "length_ang": 1.703, "bond_order": 0.67, "charge": -0.87, "hydrogen_bonds_accepted": 1, "angle_from_the_leaving_atom": 123}, {"atoms": "Si2–O7", "group": "OH", "length_ang": 1.786, "bond_order": 0.53, "charge": -0.9, "hydrogen_bonds_accepted": 1, "angle_from_the_leaving_atom": 90}]}, {"point": "saddle 2", "what": "Between the two ends of its descents, Si2–C5 breaks and H18 moves from O4 to C5.", "unstable_mode_per_cm": "186i", "that_mode_mostly_changes": ["Si2–C5"], "free_energy_at_25_C_kJ_per_mol": {"ωB97M-V": 89.1, "PBE0-D3(BJ)": 91.2, "r²SCAN-D4": 88.2, "LC-ωPBE-D3(BJ)": 105.8, "ωB97M-V in C-PCM": 80.6}, "energy_without_thermal_terms_by_ωB97M-V_kJ_per_mol": 14.4, "centre": "Si2", "centre's_charge": 1.89, "centre's_neighbours": [{"atoms": "Si2–C5", "group": "CH₂(Si), which leaves", "length_ang": 2.836, "bond_order": 0.17, "charge": -1.23}, {"atoms": "Si2–O1", "group": "OH", "length_ang": 1.65, "bond_order": 0.73, "charge": -0.95, "hydrogen_bonds_accepted": 0, "angle_from_the_leaving_atom": 175}, {"atoms": "Si2–O3", "group": "OH", "length_ang": 1.664, "bond_order": 0.69, "charge": -0.87, "hydrogen_bonds_accepted": 1, "angle_from_the_leaving_atom": 83}, {"atoms": "Si2–O4", "group": "OH", "length_ang": 1.65, "bond_order": 0.74, "charge": -0.92, "hydrogen_bonds_accepted": 0, "angle_from_the_leaving_atom": 77}, {"atoms": "Si2–O7", "group": "OH", "length_ang": 1.665, "bond_order": 0.69, "charge": -0.88, "hydrogen_bonds_accepted": 1, "angle_from_the_leaving_atom": 75}]}, {"point": "the products' complex", "molecules": "SiH₃O₄⁻ + C₄H₁₂N⁺ + SiCH₆ + 3 H₂O", "free_energy_at_25_C_kJ_per_mol": {"ωB97M-V": -96.8, "PBE0-D3(BJ)": -91.5, "r²SCAN-D4": -99.7, "LC-ωPBE-D3(BJ)": -89.7, "ωB97M-V in C-PCM": -97.8}, "energy_without_thermal_terms_by_ωB97M-V_kJ_per_mol": -158.9, "centre": "Si2", "centre's_charge": 1.87, "centre's_neighbours": [{"atoms": "Si2–C5", "group": "CH₃(Si), which leaves", "length_ang": 4.752, "bond_order": 0, "charge": -0.88}, {"atoms": "Si2–O1", "group": "OH", "length_ang": 1.65, "bond_order": 0.72, "charge": -0.95, "hydrogen_bonds_accepted": 0}, {"atoms": "Si2–O3", "group": "OH", "length_ang": 1.666, "bond_order": 0.69, "charge": -0.94, "hydrogen_bonds_accepted": 0}, {"atoms": "Si2–O4", "group": "OH", "length_ang": 1.665, "bond_order": 0.69, "charge": -0.93, "hydrogen_bonds_accepted": 0}, {"atoms": "Si2–O7", "group": "O", "length_ang": 1.585, "bond_order": 0.96, "charge": -1.08, "hydrogen_bonds_accepted": 2}]}], "barrier": {"at_25_C_kJ_per_mol": {"ωB97M-V": 104.4, "PBE0-D3(BJ)": 109.1, "r²SCAN-D4": 109.2, "LC-ωPBE-D3(BJ)": 116.5, "ωB97M-V in C-PCM": 102.0}, "range_over_the_methods_kJ_per_mol": 14.5, "that_range_as_percent_of_ωB97M-V's_barrier": 14, "by_ωB97M-V_it_runs": "from the reactants' complex to saddle 2", "its_parts_by_ωB97M-V_kJ_per_mol": {"energy_in_a_vacuum": 135.0, "the_continuum": -33.6, "zero_point_energy": -0.4, "thermal_enthalpy": -2.0, "minus_T_times_entropy": 5.3}, "the_same_rise_by_the_structures'_B3LYP-D4_kJ_per_mol": 131.6}, "rates": [{"celsius": 25, "barrier_by_ωB97M-V_kJ_per_mol": 104.4, "log10_of_the_rate_per_second_with_1_mol_per_L_of_etchant_with_its_parts_together": {"ωB97M-V": -5.5, "PBE0-D3(BJ)": -6.3, "r²SCAN-D4": -6.3, "LC-ωPBE-D3(BJ)": -7.6, "ωB97M-V in C-PCM": -5.1}}, {"celsius": 80, "barrier_by_ωB97M-V_kJ_per_mol": 105.0, "log10_of_the_rate_per_second_with_1_mol_per_L_of_etchant_with_its_parts_together": {"ωB97M-V": -2.7, "PBE0-D3(BJ)": -3.4, "r²SCAN-D4": -3.4, "LC-ωPBE-D3(BJ)": -4.5, "ωB97M-V in C-PCM": -2.3}}], "net_reaction": {"about": "That bond's reaction with the neutral reagent, between separate molecules in the continuum with no explicit water, each at 1 mol/L but for water, which is pure. Against eight measured equilibria, ωB97M-V's net reactions are 28 kJ/mol (109%) too favourable for the four in which HF replaces a borate's OH, and 6 (47%) off on average for the rest.", "smiles": "O + O[Si](O)(O)C[SiH3] >> C[SiH3] + O[Si](O)(O)O", "free_energy_at_25_C_kJ_per_mol": {"ωB97M-V": -95.7, "PBE0-D3(BJ)": -90.2, "r²SCAN-D4": -100.4, "LC-ωPBE-D3(BJ)": -89.5, "CCSD(T)": -96.1, "ωB97M-V in C-PCM": -101.7}, "energy_without_thermal_terms_by_ωB97M-V_kJ_per_mol": -82.9}, "starts_in_the_search": 7863, "series": ["Si–CH₂SiH₃, with OH or F on the centre, in which what changes is the number of F groups on the centre", "Si(OH)₃ bound to a bridging C, in which what changes is the group that leaves", "Si(OH)–CH₂SiH₃, with OH or CH₂SiH₃ on the centre, in which what changes is the number of CH₂SiH₃ groups on the centre", "Si(OH)₃ bound to SiH₃ through a bridge, in which what changes is the bridge", "Si(OH)₃–CH₂SiH₃ with each etchant"], "structures_ang": {"the separate cluster": ["O -1.089 -1.054 -1.231", "Si 0.405 -0.538 -0.759", "O 1.176 -1.625 0.206", "O 1.382 -0.367 -2.080", "C 0.154 1.007 0.211", "Si -0.851 0.900 1.792", "H -1.162 -1.797 -1.848", "H 1.518 -2.446 -0.178", "H 1.048 0.132 -2.840", "H -0.332 1.747 -0.449", "H 1.149 1.413 0.467", "H -0.219 -0.029 2.763", "H -0.950 2.239 2.430", "H -2.228 0.418 1.516"], "the reactants' complex": ["O 0.994 -0.628 2.514", "Si 1.363 -1.230 1.009", "O -0.029 -2.025 0.543", "O 1.807 -0.104 -0.035", "C 2.692 -2.526 1.279", "Si 3.339 -3.389 -0.244", "O 0.641 2.110 2.743", "C -2.477 0.777 1.148", "N -2.360 1.289 -0.257", "C -2.455 0.141 -1.216", "C -1.035 1.970 -0.426", "C -3.465 2.263 -0.530", "O 1.078 -0.170 -2.513", "O 2.280 2.350 0.604", "O -0.168 -2.558 -2.187", "H 0.825 0.341 2.595", "H -0.097 -2.266 -0.410", "H 1.247 2.322 1.984", "H 2.312 -3.294 1.976", "H 3.554 -2.045 1.777", "H 4.009 -2.435 -1.168", "H 2.248 -4.055 -1.007", "H 4.336 -4.441 0.100", "H 1.110 2.418 3.533", "H -3.445 0.273 1.255", "H -1.657 0.075 1.330", "H -2.409 1.629 1.834", "H -2.350 0.530 -2.235", "H -1.650 -0.566 -0.993", "H -3.433 -0.339 -1.088", "H -0.241 1.245 -0.220", "H -0.962 2.334 -1.458", "H -0.982 2.806 0.280", "H -3.376 3.097 0.177", "H -4.424 1.749 -0.397", "H -3.363 2.623 -1.561", "H 1.355 -0.117 -1.533", "H 0.407 0.519 -2.626", "H 1.911 2.896 -0.105", "H 2.101 1.384 0.326", "H 0.483 -3.250 -2.378", "H 0.288 -1.705 -2.417"], "saddle 1": ["O 1.946 1.169 0.391", "Si 1.323 0.438 1.751", "O 0.890 1.910 2.488", "O -0.198 -0.230 1.712", "C 2.521 -0.300 2.987", "Si 1.743 -1.461 4.226", "O 1.845 -1.430 0.419", "C -2.805 2.138 -2.556", "N -1.708 1.697 -1.635", "C -1.885 2.350 -0.297", "C -1.757 0.207 -1.476", "C -0.381 2.092 -2.211", "O 1.318 -1.460 -2.129", "O -0.244 -2.914 0.782", "O -0.913 -3.025 -2.006", "H 2.239 0.469 -0.216", "H 0.349 1.821 3.284", "H -0.297 -1.145 1.378", "H 3.340 -0.842 2.488", "H 2.979 0.528 3.555", "H 1.182 -2.671 3.570", "H 2.738 -1.922 5.234", "H 0.640 -0.793 4.968", "H 2.711 -1.793 0.649", "H -2.658 1.653 -3.528", "H -3.766 1.839 -2.120", "H -2.755 3.228 -2.661", "H -2.858 2.050 0.111", "H -1.847 3.437 -0.433", "H -1.077 2.018 0.364", "H -2.729 -0.066 -1.049", "H -0.947 -0.100 -0.807", "H -1.631 -0.251 -2.463", "H -0.268 1.603 -3.186", "H -0.362 3.182 -2.325", "H 0.406 1.764 -1.523", "H 2.071 -1.845 -2.599", "H 1.586 -1.455 -1.144", "H 0.656 -2.474 0.629", "H -0.605 -3.018 -0.123", "H -0.086 -2.493 -2.143", "H -0.707 -3.904 -2.356"], "intermediate 1": ["O -0.778 1.304 -3.609", "Si -0.581 0.726 -2.017", "O 0.919 -0.185 -2.532", "O 0.400 1.646 -0.973", "C -1.471 -0.855 -1.473", "Si -2.511 -1.622 -2.816", "O -1.999 1.694 -1.524", "C 1.318 -1.682 3.385", "N 1.124 -0.859 2.148", "C 2.008 0.351 2.209", "C -0.308 -0.425 2.053", "C 1.479 -1.677 0.943", "O -2.903 1.715 0.979", "O 3.187 0.495 -1.368", "O -0.436 3.128 1.185", "H -0.064 0.990 -4.182", "H 0.761 -1.080 -2.859", "H 1.338 1.390 -0.953", "H -0.756 -1.619 -1.130", "H -2.149 -0.639 -0.631", "H -1.686 -1.987 -4.001", "H -3.179 -2.873 -2.355", "H -3.583 -0.704 -3.284", "H -1.924 2.625 -1.779", "H 2.368 -1.992 3.436", "H 1.057 -1.068 4.255", "H 0.662 -2.559 3.325", "H 1.855 0.941 1.300", "H 3.050 0.016 2.277", "H 1.734 0.936 3.095", "H -0.427 0.181 1.150", "H -0.551 0.167 2.943", "H -0.940 -1.318 2.001", "H 0.828 -2.559 0.919", "H 1.324 -1.067 0.047", "H 2.530 -1.978 1.024", "H -3.745 2.192 0.965", "H -2.608 1.677 0.021", "H 3.672 1.055 -1.992", "H 2.414 0.137 -1.890", "H -0.096 2.623 0.408", "H -1.335 2.758 1.298"], "saddle 2": ["O -3.236 -1.796 -1.300", "Si -2.672 -0.761 -0.144", "O -1.616 -1.729 0.702", "O -4.092 -0.376 0.603", "C -1.860 1.187 1.750", "Si -1.515 0.462 3.374", "O -1.937 0.430 -1.045", "C 1.531 -0.278 -0.078", "N 2.256 1.032 -0.005", "C 1.508 2.062 -0.797", "C 3.636 0.874 -0.569", "C 2.346 1.474 1.425", "O -1.226 -2.776 -2.922", "O -0.418 -0.128 -3.263", "O 0.074 -3.498 -0.571", "H -2.565 -2.187 -1.911", "H -1.182 -1.288 1.451", "H -3.884 0.297 1.278", "H -2.639 1.972 1.809", "H -0.949 1.650 1.327", "H -2.758 -0.051 4.033", "H -0.826 1.245 4.467", "H -0.621 -0.743 3.233", "H -1.582 1.087 -0.414", "H 0.530 -0.143 0.342", "H 2.093 -1.019 0.503", "H 1.464 -0.583 -1.128", "H 0.505 2.168 -0.368", "H 1.442 1.722 -1.837", "H 2.053 3.011 -0.735", "H 3.549 0.551 -1.613", "H 4.168 0.120 0.022", "H 4.150 1.840 -0.509", "H 2.880 2.430 1.461", "H 1.329 1.588 1.816", "H 2.891 0.709 1.992", "H -0.869 -1.886 -3.147", "H -0.664 -3.086 -2.174", "H -0.834 0.300 -4.027", "H -0.962 0.148 -2.487", "H 0.981 -3.168 -0.484", "H -0.480 -2.863 -0.060"], "the products' complex": ["O -0.027 -1.709 2.611", "Si 0.069 -2.617 1.236", "O 0.055 -4.190 1.785", "O 1.624 -2.419 0.674", "C 2.629 -0.444 -2.127", "Si 2.894 0.999 -3.285", "O -1.042 -2.297 0.152", "C -1.070 1.691 1.594", "N -0.246 1.970 0.374", "C -0.366 3.418 0.006", "C -0.736 1.122 -0.761", "C 1.190 1.648 0.659", "O -0.691 -2.330 -2.453", "O -2.571 -0.994 3.363", "O -3.273 -1.120 0.747", "H -0.932 -1.474 2.930", "H -0.006 -4.876 1.105", "H 1.788 -1.636 0.129", "H 3.335 -0.404 -1.282", "H 2.770 -1.401 -2.655", "H 2.705 2.292 -2.576", "H 1.930 0.955 -4.417", "H 4.268 0.988 -3.855", "H -0.787 -2.315 -1.451", "H -0.710 2.329 2.410", "H -0.954 0.635 1.855", "H -2.118 1.916 1.366", "H 0.001 4.022 0.844", "H 0.239 3.600 -0.891", "H -1.421 3.640 -0.194", "H -0.640 0.068 -0.477", "H -0.128 1.341 -1.646", "H -1.787 1.371 -0.949", "H 1.521 2.260 1.506", "H 1.783 1.877 -0.233", "H 1.267 0.583 0.905", "H 0.209 -2.016 -2.620", "H 1.605 -0.415 -1.725", "H -3.030 -1.685 3.862", "H -2.952 -1.038 2.445", "H -2.412 -1.597 0.491", "H -3.983 -1.748 0.549"]}, "run_times": ["search by a learned potential (OrbMol-v2) plus a model of solvation (42 atoms): 1,543 s on 32 vCPUs (AMD EPYC).", "convergence of saddles, with the descents to their ends, by B3LYP-D4 in C-PCM water, in PySCF, 4 runs (42 atoms): 1,199 to 3,110 s each on 16 vCPUs (AMD EPYC).", "relaxation of the lowest candidates by B3LYP-D4 in C-PCM water, in PySCF, 3 runs (42 atoms): 962 to 1,622 s each on 16 vCPUs (AMD EPYC, Intel Xeon).", "vibrations by B3LYP-D4 in C-PCM water, in PySCF, 10 runs (42 atoms): 736 to 1,124 s each on 32 vCPUs (AMD EPYC, Intel Xeon).", "search by a learned potential (OrbMol-v2) plus a model of solvation, 2 runs (14 to 28 atoms): 36 to 2,044 s each on 16 vCPUs (AMD EPYC).", "relaxation of the lowest candidates by B3LYP-D4 in C-PCM water, in PySCF, 4 runs (3 to 14 atoms): 17 to 429 s each on 4 vCPUs (AMD EPYC, Intel Xeon).", "vibrations by B3LYP-D4 in C-PCM water, in PySCF, 4 runs (3 to 14 atoms): 7 to 440 s each on 4 vCPUs (AMD EPYC, Intel Xeon).", "relaxation of the lowest candidates by B3LYP-D4 in C-PCM water, in PySCF (28 atoms): 419 s on 8 vCPUs (AMD EPYC).", "vibrations by B3LYP-D4 in C-PCM water, in PySCF (28 atoms): 659 s on 16 vCPUs (AMD EPYC).", "search by a learned potential (OrbMol-v2) plus a model of solvation, 3 runs (3 to 9 atoms): 10 to 208 s each on 4 vCPUs (AMD EPYC, Intel Xeon).", "def2-TZVPD single points in PySCF, in four functionals in SMD water, and in ωB97M-V also in C-PCM and a vacuum, 5 runs (42 atoms): 1,672 to 1,991 s each on 8 vCPUs (AMD EPYC, Intel Xeon).", "def2-TZVPD single points in PySCF, in four functionals in SMD water, and in ωB97M-V also in C-PCM and a vacuum, 5 runs (3 to 28 atoms): 18 to 758 s each on 4 vCPUs (AMD EPYC, Intel Xeon)."]}